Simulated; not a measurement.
{"formula": "CuFeS2", "space_group": "I-42d", "property": "relaxed structure and ground state", "method": {"name": "PBE+D3", "program": "dft", "in_general": "The crystal is relaxed with density functional theory in a plane-wave PAW code, using PBE+D3, with spin. That is PBE, a GGA functional, with the D3(BJ) correction for dispersion forces. DFT starts from a learned potential's guess (PET-MAD or PET-OMat) where that lies near the starting structure, and from the starting structure too where the guess goes far. A few collinear magnetic orders are tried wherever a moment survives, and the relaxation keeps the starting symmetry unless such an order lowers it. All this is at 0 K, for perfectly ordered crystals, without zero-point energy, spin–orbit coupling or a Hubbard U.", "caveats": ["The ground state's runs didn't search the filling of the open d or f shell, so a state of lower energy, perhaps with a gap, may have been missed."]}, "caution": "Some of these results are doubtful; see the notes after them.", "structure": {"cell": {"a": 5.183, "c": 10.201}, "sites": [["Cu", "4a", 0, 0, 0], ["Fe", "4b", 0, 0, 0.5], ["S", "8d", 0.2597, 0.25, 0.125]], "relaxed_in": "PBE+D3", "starting_structure": "a measured one from the Crystallography Open Database", "before_relaxation": {"space_group": "I-42d", "cell": {"a": 5.289, "c": 10.422}, "sites": [["Cu", "4a", 0, 0, 0], ["Fe", "4b", 0, 0, 0.5], ["S", "8d", 0.2574, 0.25, 0.125]]}}, "values": {"volume_Å3_per_atom": 17.13, "density_g_per_cm3": 4.45, "formation_energy_eV_per_atom": -0.417, "band_gap_eV": 0.0, "magnetic_order": "antiferromagnetic", "net_spin_moment_μB_per_formula_unit": 0.0, "largest_atomic_spin_moment_μB": 2.79}, "measured": ["Measured at an unlisted temperature: a = 5.289 Å and c = 10.422 Å (Elliot, Acta Crystallographica B, 2010; COD 2104742). The relaxed volume is 6.0% smaller. In the measured cell, the relaxed fractional coordinates put every atom within 0.02 Å of its measured place."], "notes_on_the_results": {"notes": ["Relaxed CuFeS₂: space group I-42d, 8 atoms in the primitive cell, 17.13 Å³ per atom, 4.45 g/cm³", "Neighbours: Cu has 4 S at 2.26 Å [CuS₄ tetrahedron]. Fe has 4 S at 2.20 Å [FeS₄ tetrahedron]. S has 2 Fe at 2.20 Å and 2 Cu at 2.26 Å. The shortest Cu–Cu distance is 3.64 Å, Cu–Fe 3.64 Å and Fe–Fe 3.64 Å.", "Formation energy: −0.417 eV per atom, from fcc Cu (space group Fm-3m), ferromagnetic bcc Fe (space group Im-3m) and orthorhombic S₈ (space group Fddd).", "D3's coefficients for Fe aren't steady in this crystal. As its lengths go from 85% to 102%, their change moves D3's energy by 88 meV per atom, by the program s-dftd3. In our tests of HSE06+D3, crystals in which it moved by over 8 meV per atom typically came out 2% larger in volume than in r²SCAN+rVV10, and others 3% smaller. So this cell and its energy may be false.", "Magnetism: antiferromagnetic, with no net moment. Spins are opposed in all of the Fe–Fe pairs at 3.64 Å and in none at 5.18 Å. The spins form alternating (001) layers, 2.6 Å apart. The moments within atomic spheres, whose radii are about 0.4 of each atom's shortest bond and so grow with it, are Fe ±2.79 μB.", "This is the lowest state found from 19 collinear starts. On one structure close to the final one, rougher runs with fewer k-points give the states these energies in meV per Fe, by the share of Fe–Fe pairs that are opposed: this order (all at 3.64 Å and none at 5.18 Å), −389; 3/4 at 3.64 Å and half at 5.18 Å, −307; half at 3.64 Å and all at 5.18 Å, −180; half at 3.64 Å and none at 5.18 Å, −175; parallel, 0. With each relaxed and with the full k-points, this state lies 287 meV per Fe below the state without moments. The list leaves out further states, from −75 up.", "Band gap (PBE+D3): none, as the valence and conduction bands overlap, by at least 0.11 eV. The density of states at the Fermi level, averaged over about 0.1 eV, is 0.20 per eV per atom."], "on_the_method": {"caveats": ["D3's coefficients for Fe aren't steady in this crystal. As its lengths go from 85% to 102%, their change moves D3's energy by 88 meV per atom, by the program s-dftd3. In our tests of HSE06+D3, crystals in which it moved by over 8 meV per atom typically came out 2% larger in volume than in r²SCAN+rVV10, and others 3% smaller. So this cell and its energy may be false.", "D3's coefficients change steeply with this crystal's size, which may have given it a false cell, energy, modulus or magnetic order."]}}, "run_times": {"this_calculation": ["PBE+D3 single point, 17 runs: from 6 s (8 atoms, 75 k-points, spin-polarised) to 62 s (16 atoms, 128 k-points, spin-polarised, light settings) on 4 vCPUs, summing to 6.9 min.", "PBE+D3 single point, 8 runs (16 atoms, 128 k-points, spin-polarised, light settings): 16 to 67 s each on 16 vCPUs, summing to 4.2 min.", "PBE+D3 relaxation, 4 runs (8 atoms, 245 k-points, spin-polarised): from 2.1 min (11 steps) to 2.3 min (12 steps) on 4 vCPUs (AMD EPYC), summing to 8.8 min.", "PBE+D3 relaxation, 2 runs (spin-polarised): 45 s (8 atoms, 288 k-points, 6 steps) and 98 s (16 atoms, 128 k-points, 9 steps) on 16 vCPUs (AMD EPYC).", "PBE+D3 single point with band energies, 3 runs (8 atoms, 800 k-points, spin-polarised): from 25 s (bands at 34 k-points) to 2.4 min (bands at 756 k-points) on 16 vCPUs, summing to 3.4 min.", "s-dftd3, D3 dispersion energies at several volumes (8 atoms): 1 s on 4 vCPUs (Intel Xeon).", "Together these used 3.7 vCPU-hours."]}}